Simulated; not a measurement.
{"film": "NbSi2", "face": "NbSi₂(10-12)", "precursor": "NbF5", "co_reactants": ["SiH4", "H2"], "about": "A calculated cycle of thermal atomic layer deposition (ALD), in growth on one face of the film itself, so it says nothing of nucleation on another material. Its values are calculated, and use a measurement only where they say so. The precursor and the process may never have been tried, and volatility wasn't calculated. * marks an adsorbed species, (g) a gas and (s) a solid. Formulas show which atoms are joined, and no multiple bonds.", "caveat": "In rev-vdW-DF2's tests of this slab with Cl, CO and an adatom, a finer k-mesh than the energies' moved an energy of adsorption by up to 0.006 eV (0.5%), a wider cell (where the site was the same) by 0.01 eV (1.0%), and more held layers by 0.03 eV (2.5%), where the percentages are of those energies' mean size.", "series": ["Thermal ALD on NbSi₂(10-12) with SiH4 and then H2, in which the metal's precursor changes", "Thermal ALD on NbSi₂(10-12) from NbF5, in which the co-reactant changes", "Thermal ALD from NbF5 and SiH4 and then H2, in which the film or its face changes"], "conditions": "NbF5 at 10 Pa for 2 s, then SiH4 at 100 Pa for 10 s, then H2 at 100 Pa for 10 s, each followed by 5 s in vacuum. Single NbF5 units are in equilibrium with larger molecules, which are taken to land as such units with no barrier.", "method": {"slab": "The slab was cut from the crystal at rev-vdW-DF2's lattice (a = 4.810, c = 6.607 Å), and is 7.6 Å thick, with its lowest 52% of atoms held and Si outermost. In rev-vdW-DF2 it had the lowest surface energy, by only 1 to 3%, of 24 endings of 6 low-index faces that aren't polar, each in its smallest cell, at chemical potentials midway between those of the film's equilibria with its two neighbouring solids.", "dft": "Plane-wave PAW DFT in our DFT code. Each adsorbed fragment and each step was calculated alone on a slab about 11 to 14 Å wide. Learned potentials proposed poses and paths, and rev-vdW-DF2 gave the structures and the adsorbates' harmonic vibrations. r²SCAN+rVV10, optB88-vdW and RPBE are single points on those. optB88-vdW is close kin to rev-vdW-DF2, so their agreement shows little. RPBE has no dispersion, and can leave a molecule unbound on those structures, which acts as a false barrier to its landing, so its kinetics means little for bulky precursors.", "network": "The steps were listed by rule: the loss of each ligand, the scissions of small fragments, chosen transfers of H and of ligands, and the ways to volatile products. A step outside that list may be faster. A metal complex or silane that any of our cycles doses is taken only in the pose in which it lands, even where a step makes it on the face. Some have a form that is lower by 0.2 to about 2 eV, so such a step can be far too slow.", "rates": "Harmonic transition-state theory, on the adsorbates' own modes less a saddle's lowest, with those under 50 cm⁻¹ raised to that, and ideal gases with their full entropy. There's no tunnelling, and equivalent paths count once. Diffusion and a molecule's landing in its adsorbed state are assumed to have no barrier. An atom joins or leaves a solid, with no barrier, as a bare adatom. On a flat face a lone one usually lies well above the solid, so the last ligand may leave more easily at a real step or island. A metal atom can also do so with one of the face's O, as at a kink, and in a further run with one halogen. Either can give etching, which may or may not be real. Where DFT's layers of a compound film's own elements, or of Al or Zn, gather into islands, atoms also pass straight between those and the solids, which can speed etching as well as growth, though a step's values are a lone adatom's. Other atoms first have to leave theirs.", "simulation": "Our own mean-field rate equations, with 15 sites a nm² and nothing fitted to measurements, ran from the clean face for up to 100 cycles. Residues can go on building up for thousands, so even a growth that isn't marked as still changing may later fall, or stop. By-products never return, one with a metal, Si or B but no C or H leaves no faster than its vapour pressure in that functional allows (where it isn't also a reactant, and the calculated solids and 100 Pa of O2 can make it up; RPBE's is often many powers of ten above the others', and can give false etching), and the face keeps its structure. In a cycle, residues stay on top and block the face, and a solid that their chemical potentials favour is only noted. The precursor was also run by itself, on the steps that all its cycles on this face share, and once more with its metal's carbides, nitrides, oxides and phosphides free to grow and one atomic layer of the film within reach. Any carbon of its own can also become graphite, with no barrier, in a third such run, and in no other. In those three its own O, and its N except on a nitride, are crowded as its other fragments are. No other solid has a surface of its own, so the model can miss the growth of an oxide that ends a real window. The cycles ended sooner only where they repeated exactly, or were very slow to integrate. Any others are marked as still changing if their deposit varied by over 5% plus 0.005 atoms a nm² in the last 30, unless they swing. A swing's mean can depend on the time steps. The metal and each calculated compound of the film's two elements can grow, with no barrier to nucleation or to mixing, though a bare metal atom reaches a compound only through its pure solid, and one atomic layer of the earlier film can react in each cycle, or in the whole of a reactant's run by itself. Many windows rest on that depth. Si or B that nothing takes up stays adsorbed, so its dose limits itself by assumption. Bare foreign adatoms that are under 1e-20 a site name no solid, unless the face also holds islands of them, or bare carbon chains.", "crowding": "A fragment's binding weakens as in DFT's layers of it, or of one with the same two or more atoms other than H, and steeply beyond the densest, which a small cell can make too sharp for a large ligand. Any other, and NH3, is raised by the layer's spreading pressure times its van der Waals footprint, and if it's volatile by at most its binding. Any attraction in DFT's layers is left out, unless single atoms gather into islands. A gas with a calculated vapour pressure counts as volatile above 1e-4 Pa, a sharp switch that can itself start or stop the growth. Only this cycle's own layers lend their curves, so another cycle on this face may crowd the same fragment differently. A molecule that may lie on top of the layer takes almost no room, so one that evaporates slowly can pile up past a layer. A metal complex's saddle is raised as its reactants are, and any other by the mean of its two sides. There are no hydrogen bonds between unlike species, so NH3 and H2O are hindered too much. In 5678 of our rev-vdW-DF2 calculations of a fragment or a saddle in a layer of another, made after this rule was chosen, the mean rise was 0.52 eV, and 0.80 eV by this rule, whose mean error was 0.50 eV (77% of the rises' mean size). 40% of those layers were of O, CO, Cl or F, and 75% on pure metals. A full layer can jam, since a step's products need their whole size in it, which can give a false lack of growth. Growth can be very sensitive to those sizes: making one residue 7% smaller cut one cycle's a hundredfold, and giving fragments that differ only in H their own sizes, in place of one, moved some onsets by over 200 K, in several functionals alike. The model also assumes that H crowds only H, that bare metal atoms crowd only each other, that a co-reactant's own O, N, halogen, Si, B, Al or Zn species crowd only each other (but for O beside a halide or oxide precursor), and that all the rest crowd each other. In DFT's layers those groups do crowd each other. The assumption stands in for a real layer's defects and for reactions on top of it, so the groups' amounts can add up to more than a real face holds. One further run has a single group."}, "checks_against_measurements": ["This model missed our pass mark against published processes (70% of each outcome right, and temperatures within 50 K, better than guessing their median and 75% in order). So did an earlier version, whose cases guided its changes. It ran at its own doses, on flat faces, and is fitted to no case, but wasn't built blind to any. Growth counted, self-limited or not, at any temperature that the paper tried, unless one foreign solid stayed favoured. The figures are rev-vdW-DF2's. Its new cases are too few for a pass. Of 6 processes that grew the metal, it grew it in 3, but all of those are just old cases with one more dose. In 6 that grew an oxide or a nitride, it grew no metal, but nothing else either. For 7 precursors, its temperatures of decomposition were a mean 219 K from the published ones (42% of the absolute temperature; +162 K with its sign), or 120 K (23%; +40 K) if their carbon can become graphite, against 85 K for guessing their median. Many of the published ones are only upper bounds, and one is disputed. On the old cases, which are no test of the changes, it grew the metal in 19 of the 24 that did (RPBE in 4, and rev-vdW-DF2 in 2 if every adsorbate crowds every other), and wrongly in 3 of the 11 that didn't. It was off by 78 K (16%; +58 K) in 18 lowest reported temperatures of growth, against 47 K for guessing, and by 267 K (50%; +255 K) in 8 of decomposition, or 126 K (24%; +37 K) with graphite, against 86 K. Temperatures outside 50 to 650 °C count as those ends, and without graphite 9 of the 15 precursors didn't decompose below 650 °C. Most of the processes that grew the metal burn the ligands of Ru, Rh or Ir, and none confirms the model's growth from a chloride, or of a silicide or an aluminide.", "Against the tabulated enthalpies of 26 whole reactions of 12 precursors (halides, carbonyls and RuO₄), for each molecule of precursor, the mean absolute error was 1.57 eV (47% of the mean size) in rev-vdW-DF2, 1.59 (47%) in r²SCAN+rVV10, 1.94 (57%) in optB88-vdW and 1.76 (52%) in RPBE. Every one was too far uphill in every method, so the methods' spread doesn't show this error. VASP repeated three of them in all but RPBE, and was a further 0.05 to 0.36 eV uphill (2% to 13% of the error). In rev-vdW-DF2, 93 differences between them of over 0.3 eV (5.1 on average) were 15% off, and 95% had the right sign. So rev-vdW-DF2 missed our pass mark (0.5 eV and 15%). For 3 that burn two precursors' ligands, the mean absolute error was 5.53 eV (8.9% of the mean size) in rev-vdW-DF2, 4.46 (7.1%) in r²SCAN+rVV10, 5.67 (9.1%) in optB88-vdW and 4.88 (7.8%) in RPBE. So rev-vdW-DF2 missed our pass mark (the same).", "Against 15 barriers of small molecules on Ru, Rh, Ir and NiAl, derived from measurements (three are those of functionals that match molecular beams, one of them RPBE), the mean absolute error was 0.41 eV (46% of the mean size) in rev-vdW-DF2, 0.50 (55%) in r²SCAN+rVV10, 0.35 (39%) in optB88-vdW and 0.16 (18%) in RPBE. On average rev-vdW-DF2 put the 7 from the gas 0.56 eV (77%) too low, the 5 splittings on the surface 0.29 eV (31%) too low and the 3 recombinations 0.28 eV (22%) too high. In rev-vdW-DF2, 29 differences between them of over 0.2 eV (0.87 on average) were 58% off, and 86% had the right sign. So rev-vdW-DF2 missed our pass mark (0.2 eV and 25%, with differences under 50% off and 85% right in sign). RPBE met it. Trends between faces are barely tested. No measured case had a halogen, a precursor or a large ligand, or was on Mo or a silicide.", "Against 9 binding energies of H, O and small molecules on Ru, Rh and Ir, derived from measurements, the mean absolute error was 0.33 eV (29% of the mean size) in rev-vdW-DF2, 0.49 (43%) in r²SCAN+rVV10, 0.33 (29%) in optB88-vdW and 0.29 (25%) in RPBE. In rev-vdW-DF2, all of them were too strong. RPBE's error is mostly that of NH₃ and two alkanes, which it binds too weakly or not at all. In rev-vdW-DF2, 7 differences between them of over 0.2 eV (0.61 on average) were 25% off, and 100% had the right sign. So rev-vdW-DF2 missed our pass mark (0.2 eV and 25%, with differences under 50% off and 85% right in sign). Trends between faces are barely tested. No measured case had a halogen, a precursor or a large ligand, or was on Mo or a compound."], "this_network": {"fragments": 26, "steps": {"with a saddle": 32, "with no saddle on their lowest proposed path": 2, "with an estimated top": 1, "dropped, since a fragment of theirs falls apart by itself": 1}, "layers": 7}, "how_steps_are_given": "Each functional's list is the reaction energy and the barrier (electronic, in eV), and log10 of the rate constant per second at 200, 300 and 400 °C. All are for the bare face, and count from reactants that lie apart, so crowding changes them. A rate is the constant times each reactant's coverage, and a landing's is for one site at its dose's pressure. The bonds and the prefactor are rev-vdW-DF2's, and the prefactor goes with the electronic barrier at 300 °C. The lists of fastest steps rank only scissions, chosen transfers and desorption, and not additions or most other reverse steps, which may be faster.", "cycle": {"simulation": "rev-vdW-DF2's at 250 °C", "outcome": "self-limited growth; a dose converts or removes nearly all of the main solid within reach, so the amounts may depend on that assumed depth", "its last cycle's balance for each Nb atom, to two figures, without traces but with side reactions, which an endless supply of gas can make huge": "NbF5(g) + 3.4 SiH4(g) → NbSi2(s) + 1.1 SiF4(g) + 0.073 SiHF3(g) + 0.049 SiH2F2(g) + 0.12 SiH3F(g) + 6.5 H2(g)", "route": "One closed route along that cycle's net flows, for one unit of NbSi2. Others run beside it, so its net reaction needn't be the balance. On balance this route takes up no H2.", "net": {"reaction": "NbF5(g) + 13/4 SiH4(g) → NbSi2(s) + 5/4 SiF4(g) + 13/2 H2(g)", "electronic energy, and free energy at 200, 300 and 400 °C with each gas at 1 bar, in eV": {"rev-vdW-DF2": [-3.77, -5.41, -5.72, -6.04], "r²SCAN+rVV10": [-3.97, -5.62, -5.93, -6.25], "optB88-vdW": [-3.23, -4.87, -5.18, -5.51], "RPBE": [-2.74, -4.39, -4.7, -5.02]}, "agreement": "The functionals agree on the sign at 300 °C, where they differ by up to 1.23 eV, or 23% of its mean size.", "by_other_methods": {"about": "Enthalpy at 298 K, partly from measurement. The gases and the solid's free atoms are in each method, in Gaussians, with rev-vdW-DF2's vibrations. The atoms condense by their elements' measured enthalpies of sublimation (CRC Handbook, 2000), and a compound forms from its elements in rev-vdW-DF2. It has no spin–orbit coupling, whose lowering of a heavy atom would put deposition further downhill. No rate or simulation uses it. Against the tabulated enthalpies of 12 reductions of gaseous halides and oxides by H₂, the mean absolute error was 0.46 eV (20% of the mean size) in ωB97M-V, 0.55 (23%) in ωB97M(2) and 0.35 (15%) in CCSD(T). So ωB97M-V missed our pass mark (0.5 eV and 15%). On the 26 reactions by which the slabs' methods were checked, the mean absolute error was 0.72 eV (21% of the mean size) in ωB97M-V, 0.85 (25%) in ωB97M(2) and 0.32 (9.4%) in CCSD(T). On the 3 that burn ligands, the mean absolute error was 1.68 eV (2.7% of the mean size) in ωB97M-V, 1.68 (2.7%) in ωB97M(2) and 0.32 (2.1%) in CCSD(T) (on the 1 that gave a value). No scored case had Rh or Ir.", "enthalpy_at_25_°C_eV": {"CCSD(T)": -5.42, "ωB97M-V": -4.86, "ωB97M(2)": -4.68}}}, "doses": [{"dose": "NbF5", "sum": "1.321 NbSi2(s) + NbF5(g) → 0.4643 Nb5Si3(s) + 5/4 SiF4(g)", "steps": [{"step": "NbF5(g) → NbF5*", "rev-vdW-DF2": [-0.71, 0.0, 3.8, 3.7, 3.7], "r²SCAN+rVV10": [-1.01, 0.0, 3.8, 3.7, 3.7], "optB88-vdW": [-0.78, 0.0, 3.8, 3.7, 3.7], "RPBE": [0.67, 0.67, -8.5, -7.1, -6.0]}, {"step": "NbF5* → NbF4* + F*", "rev-vdW-DF2": [-0.71, 0.01, 12.5, 12.6, 12.6], "r²SCAN+rVV10": [-0.67, 0.03, 12.4, 12.5, 12.5], "optB88-vdW": [-0.71, 0.01, 12.5, 12.5, 12.6], "RPBE": [-1.14, 0.0, 13.0, 13.0, 12.9], "bonds_at_the_saddle": "Nb–F 2.71 Å", "log10_prefactor": 12.7}, {"step": "NbF4* → NbF3* + F*", "rev-vdW-DF2": [-0.24, 0.47, 7.4, 8.2, 8.8], "r²SCAN+rVV10": [-0.5, 0.18, 10.5, 10.8, 11.0], "optB88-vdW": [-0.2, 0.45, 7.6, 8.4, 9.0], "RPBE": [0.03, 0.63, 5.6, 6.8, 7.6], "bonds_at_the_saddle": "Nb–F 3.55 Å", "log10_prefactor": 12.4}, {"step": "NbF3* → NbF2* + F*", "note": "Its lowest proposed path had no saddle. Any further barrier is the height of a pose on that path over the lowest one.", "rev-vdW-DF2": [-0.15, 0.08, 11.8, 11.9, 12.0], "r²SCAN+rVV10": [-0.22, 0.22, 10.3, 10.7, 11.0], "optB88-vdW": [-0.13, 0.12, 11.3, 11.6, 11.7], "RPBE": [-0.2, 0.01, 12.6, 12.6, 12.6], "log10_prefactor": 12.6}, {"step": "NbF2* → NbF* + F*", "rev-vdW-DF2": [-0.36, 0.47, 7.7, 8.6, 9.2], "r²SCAN+rVV10": [-0.28, 0.69, 5.4, 6.7, 7.6], "optB88-vdW": [-0.29, 0.52, 7.2, 8.2, 8.9], "RPBE": [-0.41, 0.39, 8.6, 9.3, 9.8], "bonds_at_the_saddle": "Nb–F 3.17 Å", "log10_prefactor": 12.8}, {"step": "NbF* → Nb* + F*", "rev-vdW-DF2": [0.86, 0.86, 3.1, 4.8, 6.0], "r²SCAN+rVV10": [0.6, 0.85, 3.2, 4.7, 5.8], "optB88-vdW": [0.85, 0.85, 3.2, 4.9, 6.0], "RPBE": [1.08, 1.08, 0.8, 2.9, 4.4], "bonds_at_the_saddle": "Nb–F 2.82 Å", "log10_prefactor": 12.4}, {"step": "Nb* → Nb(s)", "reaction_energy_eV": {"rev-vdW-DF2": -0.3, "r²SCAN+rVV10": 0.05, "optB88-vdW": -0.34, "RPBE": -0.16}}, {"step": "SiF4* → SiF4(g)", "times": "5/4", "rev-vdW-DF2": [0.22, 0.22, 12.9, 13.1, 13.1], "r²SCAN+rVV10": [0.26, 0.26, 12.5, 12.8, 13.0], "optB88-vdW": [0.3, 0.3, 12.1, 12.5, 12.7], "RPBE": [-0.08, 0.0, 13.0, 13.1, 13.1], "log10_prefactor": 15.0}, {"step": "SiF3* + F* → SiF4*", "times": "5/4", "rev-vdW-DF2": [0.31, 0.95, 2.0, 3.7, 5.0], "r²SCAN+rVV10": [0.27, 0.94, 2.1, 3.9, 5.1], "optB88-vdW": [0.26, 0.91, 2.4, 4.1, 5.3], "RPBE": [-0.02, 0.86, 3.0, 4.6, 5.7], "bonds_at_the_saddle": "Si–F 1.73 Å", "log10_prefactor": 12.1}, {"step": "SiF2* + F* → SiF3*", "times": "5/4", "rev-vdW-DF2": [-0.26, 0.0, 12.9, 12.9, 12.8], "r²SCAN+rVV10": [-0.26, 0.0, 12.9, 12.8, 12.7], "optB88-vdW": [-0.29, 0.0, 12.9, 12.8, 12.8], "RPBE": [-0.35, 0.0, 13.0, 13.1, 13.1], "bonds_at_the_saddle": "Si–F 2.23 Å", "log10_prefactor": 12.9}, {"step": "5/7 NbSi2(s) → 1/7 Nb5Si3(s) + Si*", "times": "13/4", "reaction_energy_eV": {"rev-vdW-DF2": 0.27, "r²SCAN+rVV10": 0.28, "optB88-vdW": 0.15, "RPBE": 0.23}}, {"step": "1/2 Nb(s) + Si* → 1/2 NbSi2(s)", "times": "2", "reaction_energy_eV": {"rev-vdW-DF2": -0.68, "r²SCAN+rVV10": -0.78, "optB88-vdW": -0.56, "RPBE": -0.66}}, {"step": "Si* + F* → SiF*", "times": "5/4", "rev-vdW-DF2": [-0.3, 0.96, 2.9, 4.7, 5.9], "r²SCAN+rVV10": [-0.28, 1.02, 2.3, 4.2, 5.5], "optB88-vdW": [-0.19, 1.04, 2.1, 4.0, 5.4], "RPBE": [-0.39, 1.03, 2.2, 4.1, 5.4], "bonds_at_the_saddle": "F–Si 2.00 Å", "log10_prefactor": 13.2}, {"step": "SiF* + F* → SiF2*", "times": "5/4", "rev-vdW-DF2": [0.26, 0.7, 5.3, 6.6, 7.6], "r²SCAN+rVV10": [0.33, 0.83, 3.9, 5.5, 6.6], "optB88-vdW": [0.16, 0.69, 5.5, 6.8, 7.7], "RPBE": [0.17, 0.77, 4.7, 6.1, 7.1], "bonds_at_the_saddle": "F–Si 1.93 Å", "log10_prefactor": 12.8}]}, {"dose": "SiH4", "sum": "0.4643 Nb5Si3(s) + 13/4 SiH4(g) → 2.321 NbSi2(s) + 13/2 H2(g)", "steps": [{"step": "SiH4(g) → SiH4*", "times": "13/4", "rev-vdW-DF2": [-0.85, 0.0, 5.2, 5.1, 5.1], "r²SCAN+rVV10": [-0.91, 0.0, 5.2, 5.1, 5.1], "optB88-vdW": [-0.69, 0.0, 5.2, 5.1, 5.1], "RPBE": [-0.22, 0.0, 4.1, 3.8, 3.6]}, {"step": "SiH4* → SiH3* + H*", "times": "13/4", "rev-vdW-DF2": [-0.51, 0.03, 13.0, 13.1, 13.1], "r²SCAN+rVV10": [-0.61, 0.04, 13.0, 13.1, 13.1], "optB88-vdW": [-0.59, 0.05, 13.0, 13.0, 13.1], "RPBE": [-0.5, 0.04, 13.0, 13.1, 13.1], "bonds_at_the_saddle": "Si–H 1.98 Å", "log10_prefactor": 13.3}, {"step": "SiH3* → SiH2* + H*", "times": "13/4", "rev-vdW-DF2": [-0.4, 0.15, 12.4, 12.5, 12.6], "r²SCAN+rVV10": [-0.42, 0.2, 11.9, 12.1, 12.3], "optB88-vdW": [-0.23, 0.34, 10.4, 10.9, 11.2], "RPBE": [-0.38, 0.17, 12.2, 12.3, 12.5], "bonds_at_the_saddle": "Si–H 2.27 Å", "log10_prefactor": 13.9}, {"step": "SiH2* → SiH* + H*", "times": "13/4", "rev-vdW-DF2": [-0.38, 0.03, 13.0, 13.1, 13.1], "r²SCAN+rVV10": [-0.47, 0.01, 13.0, 13.1, 13.1], "optB88-vdW": [-0.39, 0.04, 13.0, 13.1, 13.1], "RPBE": [-0.31, 0.08, 12.7, 12.8, 12.8], "bonds_at_the_saddle": "Si–H 1.97 Å", "log10_prefactor": 13.3}, {"step": "SiH* → Si* + H*", "times": "13/4", "rev-vdW-DF2": [0.01, 0.75, 6.1, 7.4, 8.3], "r²SCAN+rVV10": [0.0, 0.91, 4.4, 6.0, 7.1], "optB88-vdW": [-0.05, 0.79, 5.7, 7.1, 8.1], "RPBE": [0.01, 0.77, 5.9, 7.2, 8.2], "bonds_at_the_saddle": "Si–H 1.95 Å", "log10_prefactor": 14.0}, {"step": "1/7 Nb5Si3(s) + Si* → 5/7 NbSi2(s)", "times": "13/4", "reaction_energy_eV": {"rev-vdW-DF2": -0.27, "r²SCAN+rVV10": -0.28, "optB88-vdW": -0.15, "RPBE": -0.23}}, {"step": "2 H* → H2*", "times": "13/2", "note": "Its top is the highest of several saddles.", "rev-vdW-DF2": [0.68, 1.35, -0.7, 1.9, 3.7], "r²SCAN+rVV10": [0.78, 1.51, -2.5, 0.4, 2.5], "optB88-vdW": [0.68, 1.31, -0.3, 2.2, 4.0], "RPBE": [0.61, 1.27, 0.1, 2.6, 4.3], "bonds_at_the_saddle": "H–H 0.77 Å", "log10_prefactor": 13.7}, {"step": "H2* → H2(g)", "times": "13/2", "rev-vdW-DF2": [0.23, 0.23, 13.0, 13.1, 13.1], "r²SCAN+rVV10": [0.3, 0.3, 12.4, 12.8, 13.1], "optB88-vdW": [0.16, 0.16, 13.0, 13.1, 13.1], "RPBE": [0.02, 0.02, 13.0, 13.1, 13.1], "log10_prefactor": 15.1}]}]}, "competing_reactions": {"fastest_steps_of_each_reactant_and_ligand": {"NbF5*": [{"step": "NbF5* → NbF4* + F*", "values": "as above"}, {"step": "NbF5* → NbF5(g)", "rev-vdW-DF2": [0.71, 0.71, 10.6, 11.8, 12.6], "r²SCAN+rVV10": [1.01, 1.01, 7.4, 9.1, 10.3], "optB88-vdW": [0.78, 0.78, 9.9, 11.1, 12.0], "RPBE": [-0.67, 0.0, 13.0, 13.1, 13.1], "log10_prefactor": 18.0}, {"step": "NbF5* + Si* → NbF4* + SiF*", "rev-vdW-DF2": [-1.01, 0.63, 6.3, 7.4, 8.2], "r²SCAN+rVV10": [-0.95, 0.82, 4.2, 5.7, 6.8], "optB88-vdW": [-0.9, 0.73, 5.1, 6.5, 7.4], "RPBE": [-1.53, 0.64, 6.2, 7.3, 8.2], "bonds_at_the_saddle": "Nb–F 2.02 Å, F–Si 2.27 Å", "log10_prefactor": 12.9}], "SiH4*": [{"step": "SiH4* → SiH3* + H*", "values": "as above"}, {"step": "SiH4* → SiH4(g)", "rev-vdW-DF2": [0.85, 0.85, 7.3, 8.8, 9.9], "r²SCAN+rVV10": [0.91, 0.91, 6.7, 8.3, 9.4], "optB88-vdW": [0.69, 0.69, 9.1, 10.3, 11.1], "RPBE": [0.22, 0.22, 13.0, 13.1, 13.1], "log10_prefactor": 16.3}, {"step": "SiH4* + F* → SiH3* + HF*", "rev-vdW-DF2": [0.99, 1.56, -2.3, 0.5, 2.5], "r²SCAN+rVV10": [1.1, 1.75, -4.3, -1.1, 1.1], "optB88-vdW": [0.94, 1.65, -3.3, -0.3, 1.8], "RPBE": [0.71, 1.48, -1.4, 1.2, 3.1], "bonds_at_the_saddle": "Si–H 2.25 Å, H–F 1.11 Å", "log10_prefactor": 14.2}], "H2*": [{"step": "H2* → H2(g)", "values": "as above"}, {"step": "H2* → 2 H*", "note": "Its top is the highest of several saddles.", "rev-vdW-DF2": [-0.68, 0.67, 6.6, 7.8, 8.7], "r²SCAN+rVV10": [-0.78, 0.73, 6.0, 7.3, 8.3], "optB88-vdW": [-0.68, 0.63, 7.0, 8.2, 9.1], "RPBE": [-0.61, 0.65, 6.8, 8.0, 8.9], "bonds_at_the_saddle": "H–H 0.77 Å", "log10_prefactor": 13.7}, {"step": "H2* + F* → HF* + H*", "note": "Its top is the highest of several saddles.", "rev-vdW-DF2": [0.83, 1.19, 1.0, 3.1, 4.5], "r²SCAN+rVV10": [0.92, 1.36, -0.9, 1.6, 3.3], "optB88-vdW": [0.84, 1.21, 0.7, 2.9, 4.4], "RPBE": [0.6, 1.23, 0.6, 2.7, 4.3], "bonds_at_the_saddle": "H–H 1.07 Å, H–F 1.14 Å", "log10_prefactor": 13.5}]}, "the_precursor_alone": {"about": "One dose and purge of the precursor on the clean face at 400 °C, in rev-vdW-DF2's simulation.", "gases_given_off_less_taken_up_per_nm2": {"NbF5(g)": -7.3, "SiF4(g)": 6.3, "NbF4(g)": 1.7, "SiF2(g)": 0.047}, "left_on_each_nm2": {"NbF*": 4.5, "F*": 0.35}, "one_of_its_routes": "0.1786 NbSi2(s) + NbF5(g) → 0.03571 Nb5Si3(s) + NbF4(g) + 1/4 SiF4(g)", "steps": [{"step": "NbF5(g) → NbF5*", "values": "as above"}, {"step": "NbF5* → NbF4* + F*", "values": "as above"}, {"step": "NbF4* → NbF4(g)", "rev-vdW-DF2": [2.17, 2.17, -4.8, -0.9, 1.7], "r²SCAN+rVV10": [2.27, 2.27, -5.9, -1.9, 0.9], "optB88-vdW": [2.2, 2.2, -5.1, -1.2, 1.5], "RPBE": [1.26, 1.26, 4.9, 7.0, 8.5], "log10_prefactor": 18.1}, {"step": "5/7 NbSi2(s) → 1/7 Nb5Si3(s) + Si*", "times": "1/4", "values": "as above"}, {"step": "Si* + F* → SiF*", "times": "1/4", "values": "as above"}, {"step": "SiF* + F* → SiF2*", "times": "1/4", "values": "as above"}, {"step": "SiF2* + F* → SiF3*", "times": "1/4", "values": "as above"}, {"step": "SiF3* + F* → SiF4*", "times": "1/4", "values": "as above"}, {"step": "SiF4* → SiF4(g)", "times": "1/4", "values": "as above"}]}, "by_thermodynamics": {"about": "Each reactant's most favourable overall reaction by itself or with the film, whatever its rate, among the calculated solids and this network's gases, by rev-vdW-DF2's free energy at 300 °C.", "NbF5": {"reaction": "1.321 NbSi2(s) + NbF5(g) → 0.4643 Nb5Si3(s) + 5/4 SiF4(g)", "electronic energy, and free energy at 200, 300 and 400 °C with each gas at 1 bar, in eV": {"rev-vdW-DF2": [-1.81, -1.79, -1.79, -1.8], "r²SCAN+rVV10": [-2.28, -2.26, -2.26, -2.26], "optB88-vdW": [-1.94, -1.92, -1.92, -1.92], "RPBE": [-1.56, -1.54, -1.54, -1.54]}, "agreement": "The functionals agree on the sign at 300 °C, where they differ by up to 0.72 eV, or 38% of its mean size."}, "SiH4": {"reaction": "SiH4(g) → Si(s) + 2 H2(g)", "electronic energy, and free energy at 200, 300 and 400 °C with each gas at 1 bar, in eV": {"rev-vdW-DF2": [-0.24, -0.74, -0.84, -0.94], "r²SCAN+rVV10": [-0.18, -0.69, -0.78, -0.88], "optB88-vdW": [-0.2, -0.7, -0.8, -0.9], "RPBE": [0.0, -0.51, -0.6, -0.7]}, "agreement": "The functionals agree on the sign at 300 °C, where they differ by up to 0.24 eV, or 32% of its mean size."}, "H2": "none"}, "decomposition_in_the_gas": {"method": "Single points in Gaussian bases in our DFT code, on PBE0-D3(BJ) structures, for the single steps that a search with the learned potential OrbMol-v2 found likeliest. Saddles have transition-state theory's rates, and bonds that break without one a ceiling, from rejoining at every collision. The rates are for 10 Pa of the vapour in 100 Pa of N2, and are forward ones alone, so less is lost where the products rejoin. Surfaces, chains and routes of several steps aren't counted, and can be far faster. Against 5 measured rates of silanes' and aluminium alkyls' eliminations at high pressure, the rates were off by a mean factor of 18.1 in ωB97M-V, 19.8 in PBE0-D3(BJ) and 86.0 in r²SCAN-D4. As free-energy barriers, in ωB97M-V, 8 differences between them of over 0.2 eV (0.68 on average) were 29% off, and 100% had the right sign. So ωB97M-V missed our pass mark (tenfold, with differences under 50% off and 85% right in sign). No transition metal's rate was checked, nor the slowing at low pressure. These rates aren't in the simulation.", "NbF5": {"fastest_at_400_°C": "NbF5 → NbF4 + F", "doubts": ["Some of these results are doubtful; see the notes after them."], "log10 of a ceiling on the calculated channels' forward rate per second at 200, 300 and 400 °C": {"ωB97M-V": [-38.3, -28.5, -21.6], "PBE0-D3(BJ)": [-37.7, -28.0, -21.2], "r²SCAN-D4": [-41.2, -30.9, -23.7], "ωB97M(2)": [-39.0, -29.1, -22.1], "CCSD(T)": [-38.6, -28.7, -21.8]}, "notes_on_the_results": {"doubts": ["The splitting of Nb2F10 or Nb3F15 isn't counted as decomposition. In ωB97M-V, 25.3% of the formula units in 10 Pa are single NbF5 at 100 °C, and 100% at 400 °C. The total lacks their reactions with each other, and the oligomers' own channels."]}}, "SiH4": {"fastest_at_400_°C": "SiH4 → SiH2 + H2", "doubts": ["This molecule is one of the check's. At 837 °C and high pressure, ωB97M-V's rate for single molecules is 7.4 times too slow."], "log10 of the calculated channels' forward rate per second at 200, 300 and 400 °C": {"ωB97M-V": [-13.9, -9.4, -6.3], "PBE0-D3(BJ)": [-14.8, -10.2, -6.9], "r²SCAN-D4": [-15.2, -10.5, -7.2], "ωB97M(2)": [-14.9, -10.2, -7.0], "CCSD(T)": [-14.4, -9.8, -6.7]}}, "H2": {"fastest_at_400_°C": "H2 → 2 H", "log10 of a ceiling on the calculated channels' forward rate per second at 200, 300 and 400 °C": {"ωB97M-V": [-39.8, -31.6, -25.8], "PBE0-D3(BJ)": [-38.0, -30.1, -24.5], "r²SCAN-D4": [-39.4, -31.3, -25.6], "ωB97M(2)": [-39.8, -31.6, -25.8], "CCSD(T)": [-40.2, -31.9, -26.1]}}}}, "simulated_growth": {"about": "Simulated every 25 °C. Growth is the metal's atoms a nm² in the last cycle, and counts from 0.15. It's unlimited, as in chemical vapour deposition, if it's over 30 or if a dose of the precursor by itself still deposits over a quarter as much after 200 to 1,900 s of it, on the shared steps, which lack any traps or routes that this cycle's add. That deposit may then still be changing, by tenfold or more. What one reactant deposits otherwise is named at about that share, and etching is a net loss of the metal. Such rates assume an endless supply of gas. Self-limited growth needn't be saturated, since the cycle may clear the residues that stop a reactant by itself. A window is where growth is self-limited, the metal's share of the deposit is within 9 at.% of the film's, the precursor doesn't go on depositing with its residues, and no foreign solid is named. One is named only if it's favoured at the end of every dose (in unlimited growth, of the precursor's), among the elements and the incomplete set of compounds, nearly all binary, that were calculated. The face also has to hold over one atom a nm² of each of its foreign elements, even if only in whole ligands, so a solid may be favoured within a window too. Of several, the one that gains most for each of its atoms is named, though another may be more stable. All four functionals put every checked deposition from a halide, a carbonyl or RuO4 too far uphill, by about half of its enthalpy's mean size, so a lack of growth, or etching, may be false even where they agree.", "doubt": "In rev-vdW-DF2 at 100 and 150 to 400 °C a dose converts or removes nearly all of the main solid in the one layer within reach, so with a deeper reach it might go on. Near or below the simulated amounts of H* and Si*, DFT's layers rebuild the face or react, so their saturation is unsure, and a real face may go on reacting.", "rev-vdW-DF2": {"outcomes": {"50 to 75 °C": "self-limited growth, off the film's composition", "100 °C": "self-limited growth; a dose converts or removes nearly all of the main solid within reach, so the amounts may depend on that assumed depth", "125 °C": "self-limited growth", "150 to 650 °C": "self-limited growth; a dose converts or removes nearly all of the main solid within reach, so the amounts may depend on that assumed depth"}, "°C": [100, 150, 200, 250, 300, 350, 400], "Nb in a cycle": [6.7, 12, 13, 14, 14, 14, 13], "Si in a cycle": [13, 24, 26, 27, 28, 28, 26], "Nb from the precursor alone": [-0.011, -0.01, -0.03, -0.033, -0.031, -0.061, "etches all within reach"]}, "r²SCAN+rVV10": {"outcomes": {"50 °C": "no growth of NbSi2, with solid NbH2 (which is unstable to its elements at 300 °C, and so stands for an impure film) favoured", "75 to 125 °C": "self-limited growth, off the film's composition", "150 to 550 °C": "self-limited growth; a dose converts or removes nearly all of the main solid within reach, so the amounts may depend on that assumed depth", "575 °C": "no growth of NbSi2; a dose converts or removes nearly all of the main solid within reach, so the amounts may depend on that assumed depth", "600 to 650 °C": "etching; a dose converts or removes nearly all of the main solid within reach, so the amounts may depend on that assumed depth"}, "°C": [100, 150, 200, 250, 300, 350, 400], "Nb in a cycle": [2.5, 8.0, 13, 13, 13, 14, 14], "Si in a cycle": [1.5, 16, 26, 26, 27, 28, 27], "Nb from the precursor alone": [0, -0.068, -0.03, -0.043, -0.099, "etches all within reach", "etches all within reach"], "at_50_°C_where_the_cycles_give_no_growth": {"left_on_each_nm2": {"H*": 12, "NbF*": 4.8, "Nb*": 4.7}, "most_limiting_step": "2 H* → H2*, in the dose and purge of SiH4. Its barrier on the bare face is 1.51 eV. Made ten times faster both ways, it raises the growth a few cycles later from 0.0004 to 0.019, the most of 21 tried that pile up no residue. Over the last 20 of 200 more cycles the mean growth is 0.24 with that haste, and 0.043 without."}}, "optB88-vdW": {"outcomes": {"50 to 75 °C": "self-limited growth, off the film's composition", "100 to 650 °C": "self-limited growth; a dose converts or removes nearly all of the main solid within reach, so the amounts may depend on that assumed depth"}, "°C": [100, 150, 200, 250, 300, 350, 400], "Nb in a cycle": [6.4, 12, 13, 14, 14, 14, 13], "Si in a cycle": [12, 24, 26, 27, 28, 28, 26], "Nb from the precursor alone": [-0.0051, -0.05, -0.052, -0.032, -0.051, "etches all within reach", "etches all within reach"]}, "RPBE": {"outcomes": {"50 to 650 °C": "no growth of NbSi2"}, "°C": [100, 150, 200, 250, 300, 350, 400], "Nb in a cycle": [0, 0, 0, 0, 0, 0, 0], "Si in a cycle": [0, 0, 0, 0, 0, 0, 0], "Nb from the precursor alone": [0, 0, 0, 0, 0, 0, 0], "at_400_°C_where_the_cycles_give_no_growth": {"left_on_each_nm2": {"Si*": 16}, "most_limiting_step": "NbF4* → NbF3* + F*, in the dose and purge of NbF5. Its barrier on the bare face is 0.63 eV. Made ten times faster both ways, it raises the growth a few cycles later from 1.3e-06 to 6.1e-06, the most of 20 tried that pile up no residue. Over the last 20 of 200 more cycles the mean growth is 6.1e-06 with that haste, and 1.3e-06 without."}}, "rev-vdW-DF2, if every adsorbate crowds every other": {"50 to 75 °C": "self-limited growth, off the film's composition", "325 to 650 °C": "no growth of NbSi2"}, "rev-vdW-DF2, if a metal atom can join or leave the film with one halogen, as at a kink": {"50 to 75 °C": "self-limited growth, off the film's composition", "100 °C": "self-limited growth; a dose converts or removes nearly all of the main solid within reach, so the amounts may depend on that assumed depth", "150 to 650 °C": "self-limited growth; a dose converts or removes nearly all of the main solid within reach, so the amounts may depend on that assumed depth"}}, "one_simulated_cycle": {"about": "Cycle 3 of rev-vdW-DF2's simulation at 250 °C, on each nm². Only the largest amounts are given.", "doses": [{"dose": "NbF5", "gases_given_off_less_taken_up": {"SiF4(g)": 16, "NbF5(g)": -14, "SiHF3(g)": 0.25, "SiF2(g)": 0.011}, "left_after_its_purge": {"F*": 3.3, "NbF*": 1.9}, "change_in_solids": {"NbSi2(s)": -5.0, "Nb5Si3(s)": 3.3, "Nb3Si2(s)": 0.042}}, {"dose": "SiH4", "gases_given_off_less_taken_up": {"H2(g)": 88, "SiH4(g)": -46, "SiH3F(g)": 1.6, "SiHF3(g)": 0.74, "SiH2F2(g)": 0.66}, "left_after_its_purge": {"Si*": 16, "H*": 0.1}, "change_in_solids": {"NbSi2(s)": 19, "Nb5Si3(s)": -3.3, "Nb3Si2(s)": -0.042}}, {"dose": "H2", "gases_given_off_less_taken_up": {"H2(g)": -0.072}, "left_after_its_purge": {"Si*": 16, "H*": 0.25}, "change_in_solids": {}}]}, "simulated_window_up_to_400_°C": {"rev-vdW-DF2": "100 to 400 °C", "r²SCAN+rVV10": "150 to 400 °C", "optB88-vdW": "100 to 400 °C", "RPBE": "none", "agreement": "The functionals disagree on whether there is one.", "rev-vdW-DF2, if every adsorbate crowds every other": "100 to 300 °C", "rev-vdW-DF2, if a metal atom can join or leave the film with one halogen, as at a kink": "100 to 400 °C", "self-limited growth, without the window's other conditions": {"rev-vdW-DF2": "50 to 400 °C", "r²SCAN+rVV10": "75 to 400 °C", "optB88-vdW": "50 to 400 °C", "RPBE": "none"}}}